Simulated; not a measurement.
{"material": "amorphous SiO₂/largely crystalline HfO₂ with an oxide layer of 75% Al and 25% Ga", "family": "dipole layers between amorphous silica and largely crystalline hafnia", "design": {"dopant": "Ga", "codopant": "Al", "share": 75}, "added_cations_1e14_per_cm2": {"Al": 5.44, "Ga": 1.81}, "method": "Learned potentials made this structure. NEP89 quenched the two films, and PET-MAD relaxed them, and then, with every mass set to 25 u, melted the middle of the stack at 5000 K, held it at 3200 K for 4.5 ps, cooled it to 1400 K in 9 ps and then to 100 K, and relaxed it. r²SCAN at 500 eV (PAW, Γ point, dipole correction) then relaxed it for up to 12 steps, towards 0.12 eV/Å. Atoms tagged 0 stayed where the potentials put them, and those tagged 2 moved as one body. The undoped stacks' and crystalline oxides' values were calculated beforehand in the DFT code, with the same PAW files. A threshold shift is the vacuum step of a blank, which is the same stack with a layer of HfO₂, less this stack's.", "check_against_measurements": "This method missed its check: for six elements, differences between mean shifts were 0.32 V off, where 0.25 was allowed and predicting no change gives 0.44. That supports a large change's direction, and not its size. The other quantities are unchecked. Measured with Al alone, in other stacks: +40 mV for each 10¹⁴/cm² (Suarez-Segovia et al., IEEE Electron Device Letters), and +0.12 V for 0.56 nm of its oxide (Zheng et al., IEEE Transactions on Electron Devices, 2022). No measured shift was compared for Ga.", "limits": "There is no silicon channel, gate metal or fixed charge, and the layer was put at the interface by hand. The potentials have no explicit long-range electrostatics. PET-MAD's energies favour large dipoles more than r²SCAN's do, so it probably exaggerates differences between layers. The slab's free faces can set its gap. The melt's height is fixed by an assumed volume for each oxide, which the added thickness mostly repeats.", "note": "This is one small glass. Its step scatters from glass to glass by 0.6 to 1.2 V, depending on the layer, so only the mean of many is a prediction. A state's shares are as the DFT code divides it among the atoms, and another division would give other shares.", "zero_of_the_shifts": "The blank only adds HfO₂ to HfO₂, which should shift nothing, yet its vacuum step lies 0.26 ± 0.05 V from that of the stack with no layer, for an unknown cause. So the zero of these shifts is unsure by about that much, and those from the blank were mostly more negative than the measured ones.", "threshold_shift_of_all_cells_V": {"mean": 0.193, "standard_error": 0.076, "cells": 128, "mean_from_the_stack_with_no_layer": 0.458}, "r2SCAN": {"vacuum_step_hafnia_less_silica_eV": -2.056, "slab_gap_eV": 4.106, "highest_filled_state_shares": {"O": 0.97, "Si": 0.03, "Hf": 0.0, "Al": 0.0, "Ga": 0.0}, "lowest_empty_state_shares": {"O": 0.46, "Si": 0.01, "Hf": 0.47, "Al": 0.01, "Ga": 0.05}, "threshold_shift_V": 1.09, "largest_force_left_eV_per_angstrom": 0.083, "dopants": {"Al": {"effective_coordination_number": 3.94, "oxygen_bond_angstrom": 1.777, "share_of_its_oxygens_on_Si": 0.45, "share_of_its_oxygens_on_Hf": 0.5}, "Ga": {"effective_coordination_number": 3.83, "oxygen_bond_angstrom": 1.877, "share_of_its_oxygens_on_Si": 0.38, "share_of_its_oxygens_on_Hf": 0.5}}, "Si_O_Si_bridges": 41, "oxygens_on_one_Si": 14, "O_O_bonds": 0}, "HSE06_on_that_structure": {"vacuum_step_hafnia_less_silica_eV": -2.157, "slab_gap_eV": 5.249}, "structure_from_the_learned_potentials": {"cell_angstrom": [10.5, 10.5, 29.0], "elements": "O Si Si Si O O O Si O O O O O O O Si O O Si Si O O Si O O Si O O Si O Si O Si O Si O O O Si O O O O O Si Si O O O Si O O O O Si O O Si O O O O O Si O Si O Si Si Si O O O O Hf O O O Hf Hf O Hf O Hf Hf O O Hf O O O O Hf O O O O Hf Hf O O O Hf O O Hf O O O O Hf O Hf Hf O O Hf Hf Hf O O O O O O O O O Hf O O Hf Hf Hf Hf O O O O Hf O O O O Al O Al Al O Al O O O Al O Ga O O O O Al O Ga O", "tags": "00010101100101010011101101110001011110000001000010010101011110101100010112121211111222221212111212222222112122211212121121221211112122121122211111111111111111111111", "positions_angstrom": [[7.743, 0.365, 5.791], [9.655, 6.299, 8.41], [7.18, 1.645, 6.666], [8.539, 7.345, 10.979], [1.966, 5.513, 5.993], [2.738, 3.913, 9.982], [10.245, 7.582, 7.625], [2.224, 9.273, 10.543], [1.129, 10.356, 11.039], [6.762, 8.245, 5.597], [7.498, 1.3, 8.244], [9.353, 0.91, 10.48], [8.402, 5.485, 7.759], [3.522, 1.944, 11.38], [0.429, 5.288, 8.332], [0.163, 0.371, 15.892], [3.124, 0.401, 7.018], [3.268, 7.054, 7.756], [1.542, 7.102, 12.542], [2.328, 3.064, 11.314], [7.064, 7.137, 10.299], [9.973, 4.476, 6.04], [5.896, 6.246, 10.977], [5.71, 6.891, 12.485], [5.882, 6.712, 7.584], [9.97, 8.273, 14.667], [9.065, 8.868, 11.13], [7.055, 10.224, 10.37], [1.796, 0.036, 7.888], [5.55, 1.588, 6.467], [4.544, 6.226, 8.342], [1.772, 7.847, 11.116], [3.195, 3.532, 8.434], [9.517, 6.613, 9.956], [0.889, 4.536, 13.454], [9.518, 1.483, 15.845], [10.445, 7.564, 16.099], [1.057, 1.199, 8.782], [6.973, 10.341, 8.793], [4.412, 6.795, 5.458], [4.245, 4.676, 7.96], [9.366, 8.758, 5.606], [4.045, 2.17, 8.543], [6.141, 4.667, 11.345], [7.913, 9.271, 6.186], [8.308, 4.665, 6.362], [7.144, 5.593, 5.559], [2.264, 9.379, 8.933], [2.148, 3.621, 12.848], [2.872, 6.86, 6.178], [5.365, 10.351, 8.435], [4.656, 6.403, 9.949], [7.734, 9.245, 7.835], [3.676, 9.761, 11.145], [6.051, 6.814, 5.972], [0.844, 2.475, 11.025], [7.751, 3.126, 6.336], [8.416, 10.335, 11.257], [7.985, 0.231, 12.735], [2.961, 7.102, 13.31], [0.884, 5.656, 12.254], [1.903, 3.441, 7.422], [0.388, 7.801, 13.463], [0.908, 4.65, 6.899], [9.993, 3.749, 13.705], [3.759, 0.54, 12.13], [0.64, 10.018, 6.917], [0.274, 8.526, 6.425], [4.538, 0.976, 7.585], [0.441, 1.113, 10.294], [1.712, 7.989, 5.788], [7.453, 5.18, 14.236], [8.512, 6.131, 18.013], [2.198, 5.828, 21.721], [9.969, 2.302, 19.477], [10.171, 2.333, 21.515], [8.32, 8.094, 14.656], [2.198, 9.329, 21.724], [5.007, 2.432, 19.359], [4.84, 5.927, 19.426], [7.128, 2.745, 13.72], [10.078, 5.77, 19.245], [3.265, 9.668, 18.141], [3.664, 9.327, 23.122], [6.328, 0.584, 22.02], [7.444, 2.336, 21.722], [4.916, 5.834, 21.537], [6.328, 7.582, 22.02], [0.736, 2.372, 17.909], [4.959, 0.581, 23.494], [0.857, 4.082, 19.908], [7.774, 4.084, 23.538], [1.846, 0.559, 18.218], [3.071, 4.331, 16.603], [6.234, 4.125, 19.837], [7.441, 9.334, 21.725], [0.924, 5.473, 17.729], [3.664, 2.327, 23.122], [8.921, 2.332, 23.102], [10.213, 7.583, 23.469], [7.773, 0.585, 23.537], [10.169, 5.832, 21.515], [3.663, 5.828, 23.119], [4.916, 9.333, 21.538], [3.688, 4.23, 19.46], [6.608, 8.932, 15.927], [2.516, 7.577, 23.538], [0.888, 0.718, 19.908], [2.516, 4.078, 23.537], [4.959, 7.579, 23.495], [1.084, 0.578, 22.003], [5.104, 0.624, 13.077], [2.113, 3.836, 18.263], [1.084, 4.077, 22.0], [6.07, 2.669, 17.593], [2.516, 0.577, 23.542], [7.43, 4.495, 18.05], [8.921, 5.831, 23.102], [4.837, 4.07, 16.033], [4.392, 9.574, 15.557], [10.214, 4.079, 23.47], [6.153, 7.522, 19.931], [10.212, 0.582, 23.47], [4.959, 4.081, 23.496], [8.113, 9.306, 17.174], [4.917, 2.334, 21.539], [5.62, 0.532, 19.727], [3.624, 7.434, 19.385], [4.899, 9.042, 19.435], [3.297, 1.977, 18.37], [2.199, 2.326, 21.724], [3.541, 0.727, 14.946], [1.083, 7.579, 22.0], [8.92, 9.332, 23.102], [7.779, 1.506, 16.814], [7.443, 5.833, 21.723], [5.634, 5.375, 17.536], [8.883, 4.007, 19.366], [7.774, 7.582, 23.536], [6.328, 4.083, 22.021], [10.169, 9.332, 21.515], [10.392, 7.726, 19.174], [0.214, 10.07, 17.35], [1.76, 0.835, 15.961], [7.328, 6.879, 13.714], [4.617, 2.298, 15.264], [1.367, 6.323, 16.193], [6.74, 1.009, 13.613], [4.794, 4.932, 14.191], [8.487, 3.761, 14.525], [8.059, 3.525, 16.295], [10.32, 9.845, 14.733], [6.821, 0.38, 15.322], [3.762, 8.517, 16.849], [5.451, 8.447, 17.517], [6.219, 4.268, 13.092], [2.625, 0.402, 13.284], [5.882, 7.402, 14.808], [2.829, 7.236, 16.295], [8.464, 1.376, 18.617], [4.528, 6.7, 13.822], [8.454, 6.691, 12.414], [9.667, 8.483, 17.701], [1.224, 5.275, 14.838]]}, "structure_after_r2SCAN": {"cell_angstrom": [10.5, 10.5, 29.0], "elements": "O Si Si Si O O O Si O O O O O O O Si O O Si Si O O Si O O Si O O Si O Si O Si O Si O O O Si O O O O O Si Si O O O Si O O O O Si O O Si O O O O O Si O Si O Si Si Si O O O O Hf O O O Hf Hf O Hf O Hf Hf O O Hf O O O O Hf O O O O Hf Hf O O O Hf O O Hf O O O O Hf O Hf Hf O O Hf Hf Hf O O O O O O O O O Hf O O Hf Hf Hf Hf O O O O Hf O O O O Al O Al Al O Al O O O Al O Ga O O O O Al O Ga O", "tags": "00010101100101010011101101110001011110000001000010010101011110101100010112121211111222221212111212222222112122211212121121221211112122121122211111111111111111111111", "positions_angstrom": [[7.743, 0.365, 5.791], [9.655, 6.299, 8.41], [7.18, 1.645, 6.666], [8.604, 7.396, 10.969], [1.966, 5.513, 5.993], [2.764, 3.938, 9.981], [10.245, 7.582, 7.625], [2.315, 9.341, 10.548], [1.215, 10.411, 11.062], [6.762, 8.245, 5.597], [7.498, 1.3, 8.244], [9.41, 0.959, 10.49], [8.402, 5.485, 7.759], [3.608, 2.013, 11.406], [0.429, 5.288, 8.332], [0.397, 0.476, 15.946], [3.124, 0.401, 7.018], [3.268, 7.054, 7.756], [1.695, 7.209, 12.599], [2.395, 3.107, 11.332], [7.119, 7.208, 10.308], [9.973, 4.476, 6.04], [5.955, 6.307, 10.975], [5.799, 6.955, 12.488], [5.882, 6.712, 7.584], [10.145, 8.381, 14.722], [9.14, 8.919, 11.073], [7.094, 10.254, 10.372], [1.796, 0.036, 7.888], [5.55, 1.588, 6.467], [4.544, 6.226, 8.342], [1.922, 7.918, 11.164], [3.195, 3.532, 8.434], [9.551, 6.609, 9.961], [1.057, 4.637, 13.518], [9.76, 1.6, 15.926], [10.646, 7.678, 16.148], [1.057, 1.199, 8.782], [6.973, 10.341, 8.793], [4.412, 6.795, 5.458], [4.245, 4.676, 7.96], [9.366, 8.758, 5.606], [4.045, 2.17, 8.543], [6.234, 4.737, 11.363], [7.913, 9.271, 6.186], [8.308, 4.665, 6.362], [7.144, 5.593, 5.559], [2.264, 9.379, 8.933], [2.261, 3.691, 12.862], [2.872, 6.86, 6.178], [5.365, 10.351, 8.435], [4.709, 6.422, 9.948], [7.734, 9.245, 7.835], [3.776, 9.855, 11.118], [6.051, 6.814, 5.972], [0.918, 2.498, 11.063], [7.751, 3.126, 6.336], [8.468, 10.373, 11.235], [8.057, 0.256, 12.726], [3.098, 7.229, 13.393], [1.039, 5.761, 12.329], [1.903, 3.441, 7.422], [0.532, 7.92, 13.497], [0.908, 4.65, 6.899], [10.155, 3.87, 13.776], [3.869, 0.608, 12.138], [0.64, 10.018, 6.917], [0.274, 8.526, 6.425], [4.538, 0.976, 7.585], [0.498, 1.15, 10.314], [1.712, 7.989, 5.788], [7.593, 5.28, 14.27], [8.758, 6.25, 18.039], [2.471, 5.984, 21.778], [10.24, 2.44, 19.524], [10.444, 2.489, 21.571], [8.499, 8.171, 14.714], [2.472, 9.485, 21.78], [5.266, 2.584, 19.414], [5.132, 6.071, 19.47], [7.294, 2.846, 13.717], [10.329, 5.907, 19.288], [3.528, 9.812, 18.222], [3.937, 9.484, 23.178], [6.602, 0.741, 22.076], [7.717, 2.492, 21.779], [5.189, 5.99, 21.594], [6.602, 7.738, 22.076], [0.998, 2.516, 17.961], [5.232, 0.738, 23.551], [1.124, 4.234, 19.967], [8.048, 4.241, 23.595], [2.101, 0.702, 18.259], [3.346, 4.474, 16.675], [6.512, 4.276, 19.888], [7.714, 9.49, 21.781], [1.176, 5.613, 17.785], [3.937, 2.483, 23.178], [9.194, 2.489, 23.159], [10.486, 7.739, 23.526], [8.046, 0.742, 23.594], [10.443, 5.988, 21.571], [3.936, 5.984, 23.176], [5.189, 9.489, 21.595], [3.958, 4.393, 19.521], [6.816, 9.052, 15.938], [2.789, 7.733, 23.594], [1.168, 0.865, 19.959], [2.789, 4.234, 23.594], [5.233, 7.735, 23.551], [1.358, 0.734, 22.059], [5.223, 0.741, 13.1], [2.383, 3.98, 18.325], [1.357, 4.234, 22.056], [6.318, 2.763, 17.653], [2.789, 0.733, 23.599], [7.701, 4.602, 18.075], [9.194, 5.988, 23.158], [5.092, 4.171, 16.077], [4.608, 9.699, 15.615], [10.488, 4.236, 23.527], [6.432, 7.679, 19.982], [10.485, 0.738, 23.526], [5.233, 4.237, 23.552], [8.333, 9.501, 17.182], [5.19, 2.491, 21.595], [5.889, 0.685, 19.797], [3.906, 7.574, 19.457], [5.175, 9.192, 19.487], [3.544, 2.12, 18.47], [2.472, 2.482, 21.78], [3.756, 0.819, 14.937], [1.357, 7.735, 22.056], [9.193, 9.488, 23.159], [8.019, 1.57, 16.868], [7.716, 5.989, 21.779], [5.909, 5.49, 17.576], [9.154, 4.142, 19.396], [8.047, 7.738, 23.593], [6.602, 4.24, 22.077], [10.442, 9.488, 21.571], [10.582, 7.864, 19.22], [0.463, 10.185, 17.41], [1.994, 0.936, 15.999], [7.48, 6.98, 13.749], [4.808, 2.398, 15.331], [1.582, 6.45, 16.237], [6.88, 1.113, 13.626], [4.955, 5.038, 14.241], [8.631, 3.863, 14.544], [8.25, 3.614, 16.309], [10.489, 9.954, 14.803], [7.022, 0.501, 15.336], [3.99, 8.654, 16.921], [5.698, 8.575, 17.558], [6.361, 4.374, 13.11], [2.771, 0.427, 13.32], [6.045, 7.539, 14.807], [3.029, 7.385, 16.379], [8.734, 1.522, 18.668], [4.674, 6.8, 13.856], [8.556, 6.791, 12.425], [9.868, 8.626, 17.745], [1.43, 5.368, 14.904]]}, "run_times": ["melt and quench of 2 cells with the learned potential PET-MAD, 64 runs (164 atoms): 2,020 to 6,448 s each on 4 vCPUs (AMD EPYC, Intel Xeon).", "r²SCAN relaxation, 128 runs (164 atoms): 102 to 666 s each on 16 vCPUs (AMD EPYC, Intel Xeon).", "HSE06 single point, 4 runs (164 atoms): 408 to 1,128 s each on 16 vCPUs (AMD EPYC, Intel Xeon)."]}